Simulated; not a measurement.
{"formula": "Cu3CdFe4O12", "space_group": "Im-3", "property": "magnetic moments under pressure", "method": {"name": "r²SCAN+U (U = 2.5 eV on Fe), from cells of slightly less and more volume with the shape and atoms relaxed, at 0 K", "program": "dft", "known_error": "In our tests of r²SCAN on three strongly magnetic metals, the net moment's fall with pressure was within 12% of the measured one in two of them, but three times too small in YFe₂, and in 29 crystals whose d ln m/d ln V was 1 or more, another meta-GGA found no magnetic order in half, and typically differed by a factor of two in the rest."}, "notes": ["The remaining notes are on the crystal's structure and ground state.", "r²SCAN binds monovalent Cu in oxides too weakly against divalent Cu and the metal, by about 0.1 eV for each Cu atom in our test against measurement. So it makes Cu₂O unstable against CuO and Cu, though the real one is stable.", "r²SCAN+U can choose the wrong magnetic order, or give one to a crystal that really has none."], "caution": "The crystal's structure or ground state is in some doubt; see the notes after the results.", "structure": {"cell": {"a": 7.342}, "sites": [["Cu", "6b", 0, 0.5, 0.5], ["Cd", "2a", 0, 0, 0], ["Fe", "8c", 0.25, 0.25, 0.25], ["O", "24g", 0, 0.169, 0.314]], "relaxed_in": "r²SCAN+U (U = 2.5 eV on Fe)", "starting_structure": "a calculated one from the Open Quantum Materials Database"}, "values": {"log_moment_slope_with_log_volume": 0.19, "hydrostatic_bulk_modulus_GPa": 203}, "ground_state": {"method": "r²SCAN+U", "program": "dft", "energy_above_hull_meV_per_atom": 66, "magnetic_order": "antiferromagnetic"}, "notes_on_the_results": {"notes": ["With 2% less and more volume (steps of 0.02 in ln V), and the shape and atoms relaxed, in the same magnetic order, the pressure changes by +4.25 and −3.88 GPa, which is a bulk modulus of 203 GPa.", "The integral of the spin density's size, which is 0.88 μB per atom, changes by −0.39% when squeezed and by +0.38% when stretched, so d ln m/d ln V is 0.19.", "The remaining notes are on the crystal's structure and ground state.", "In its magnetic order, a distortion strains the crystal by up to 0.7%, which is averaged out in the structure that is given.", "The ground state's Fermi level lies about 0.4 eV below a gap of about 0.3 eV, with 1 hole between them for every 20 atoms.", "The crystal comes out as a metal with its U, which suits insulators: a U favours moments, and an order of charges or orbitals that would open a gap can be missed."]}, "run_times": {"this_property": ["r²SCAN+U relaxation in a fixed cell, 6 runs (20 atoms, 500 k-points, spin-polarised): from 53 s (1 step) to 90 s (3 steps) on 16 vCPUs (AMD EPYC), summing to 7.1 min."]}}